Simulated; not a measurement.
{"formula": "Cr2TeO6", "space_group": "P4_2/mnm", "property": "orbital make-up of the electronic states", "method": {"name": "r²SCAN+U (U = 1 eV on Cr), with Löwdin's projections of the states", "program": "our DFT code", "known_error": "In our tests on eleven compounds of Cr to Ni, VASP's U, which acts on other orbitals than our DFT code's, gave the d states 1 to 9 points more of the valence edge, in one made the lowest empty state another band's, and moved the d states' centre up by up to 0.4 eV and the anion's p down by up to 0.6 in the five where those were compared, while another choice of orbitals often changes a share by 10 to 60% of itself."}, "notes": ["Our DFT code projects the states on free atoms' orbitals, made orthogonal by Löwdin's method, and our own script averages over energy, so counts and shares are approximate.", "A shell's centre is the mean energy of the middle 80% of its filled states, over all its element's atoms, and its marks are the means around their 10% and 90% points. Its count includes its share of the bonds, so a formally empty shell has one too.", "What a shell has below the lowest energy that is counted, as in the 2s bands of N, O and F, is left out, so its count can be short.", "Energies are from the valence-band top, and states are counted down to −12 eV, or −17 for Te 5s. A shell may have gaps between its marks, so its centre is a mean and needn't be a level. Weight in a distant band can pull a mark far out, and the centre too.", "The U lowers the filled states of the shell that it acts on and raises the empty ones, so these figures depend on its size.", "The shares of the highest filled and the lowest empty state are means over any states that are degenerate with them. Those within 0.3 eV can differ, since a flatter band nearby can outweigh that state.", "The rest of the states lies in shells that aren't named, such as most elements' outer s, or in no orbital, as between the atoms. Most metals' empty p shells aren't projected on, so their neighbours' counts and shares take in part of that weight.", "These states are calculated without spin–orbit coupling, which would split Te 5p.", "The remaining notes are on the crystal's structure and ground state.", "In our tests on oxides, the gap in r²SCAN with a U missed measured ones by 0.5 eV on average, and was about as often too wide as too narrow.", "r²SCAN+U can choose the wrong magnetic order, or give one to a crystal that really has none."], "structure": {"cell": {"a": 4.561, "c": 9.028}, "sites": [["Cr", "4e", 0, 0, 0.335], ["Te", "2a", 0, 0, 0], ["O", "4f", 0.3001, 0.3001, 0], ["O", "8j", 0.3075, 0.3075, 0.3366]], "relaxed_in": "r²SCAN+U (U = 1 eV on Cr)", "starting_structure": "a measured one from the Crystallography Open Database"}, "values": {"filled_shells": {"Cr 3d": {"electrons_per_atom": 4.0, "centre_eV": -2.31, "lower_mark_eV": -5.6, "upper_mark_eV": -0.3}, "Te 5s": {"electrons_per_atom": 0.7, "centre_eV": -10.61, "lower_mark_eV": -10.8, "upper_mark_eV": -6.9}, "Te 5p": {"electrons_per_atom": 1.2, "centre_eV": -6.59, "lower_mark_eV": -7.4, "upper_mark_eV": -3.7}, "O 2p": {"electrons_per_atom": 5.0, "centre_eV": -3.7, "lower_mark_eV": -6.8, "upper_mark_eV": -1.3}}, "shares_within_0.3_eV_of_the_valence_band_top_percent": {"Cr 3d": 53, "O 2p": 44, "the rest": 2}, "shares_within_0.3_eV_of_the_conduction_band_bottom_percent": {"Cr 3d": 40, "O 2p": 26, "Te 5s": 21, "the rest": 13}, "shares_of_the_highest_filled_state_percent": {"O 2p": 50, "Cr 3d": 49, "the rest": 1}, "shares_of_the_lowest_empty_state_percent": {"Cr 3d": 35, "O 2p": 28, "Te 5s": 24, "the rest": 12}}, "ground_state": {"method": "r²SCAN+U", "program": "our DFT code", "energy_above_hull_meV_per_atom": 0, "magnetic_order": "antiferromagnetic"}, "run_times": {"this_property": ["Our DFT code, r²SCAN+U single point with density of states (18 atoms, 108 k-points, 864-point k-mesh for the density of states, spin-polarised): 33 s on 16 vCPUs (AMD EPYC)."]}}